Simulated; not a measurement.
{"film": "CoAl", "face": "CoAl(110)", "precursor": "Co(Me-amd)2", "co_reactants": ["AlI3", "H2"], "abbreviations": {"HMe-amd": "N,N'-dimethylacetamidine, C4H10N2", "Me-amd": "N,N'-dimethylacetamidinate, C4H9N2"}, "about": "A calculated cycle of thermal atomic layer deposition (ALD), in growth on one face of the film itself, so it says nothing of nucleation on another material. Its values are calculated, and use a measurement only where they say so. The precursor and the process may never have been tried, and volatility wasn't calculated. * marks an adsorbed species, (g) a gas and (s) a solid. Formulas show which atoms are joined, and no multiple bonds.", "caveat": "In rev-vdW-DF2's tests of this slab with Cl, CO and an adatom, a finer k-mesh than the energies' moved an energy of adsorption by up to 0.02 eV (0.8%), a wider cell (where the site was the same) by 0.006 eV (0.3%), and more held layers by 0.04 eV (1.9%), where the percentages are of those energies' mean size. The clean slab has no moment in rev-vdW-DF2, but r²SCAN+rVV10 has a magnetic state that is 41 meV an atom lower, which isn't used.", "series": ["Thermal ALD on CoAl(110) with AlI3 and then H2, in which the metal's precursor changes", "Thermal ALD on CoAl(110) from Co(Me-amd)2, in which the co-reactant changes", "Thermal ALD from Co(Me-amd)2 and AlI3 and then H2, in which the film or its face changes"], "conditions": "Co(Me-amd)2 at 10 Pa for 2 s, then AlI3 at 100 Pa for 10 s, then H2 at 100 Pa for 10 s, each followed by 5 s in vacuum. Single AlI3 units are in equilibrium with larger molecules, which are taken to land as such units with no barrier.", "method": {"slab": "The slab was cut from the crystal at rev-vdW-DF2's lattice (a = 2.839 Å), and is 6.2 Å thick, with its lowest 50% of atoms held and Al and Co outermost. It's the face that NiAl and RhAl have lowest in rev-vdW-DF2, and its surface energy is 5% above that of CoAl's own lowest, (210), at the middle of the film's range of chemical potentials.", "dft": "Plane-wave PAW DFT in our DFT code. Each adsorbed fragment and each step was calculated alone on a slab about 11 to 14 Å wide. Learned potentials proposed poses and paths, and rev-vdW-DF2 gave the structures and the adsorbates' harmonic vibrations. r²SCAN+rVV10, optB88-vdW and RPBE are single points on those. optB88-vdW is close kin to rev-vdW-DF2, so their agreement shows little. RPBE has no dispersion, and can leave a molecule unbound on those structures, which acts as a false barrier to its landing, so its kinetics means little for bulky precursors. r²SCAN+rVV10 would make this slab a magnet, so for states with a moment it ran without spin, and rev-vdW-DF2's change with spin was added. ", "network": "The steps were listed by rule: the loss of each ligand, the scissions of small fragments, chosen transfers of H and of ligands, and the ways to volatile products. A step outside that list may be faster. A metal complex or silane that any of our cycles doses is taken only in the pose in which it lands, even where a step makes it on the face. Some have a form that is lower by 0.2 to about 2 eV, so such a step can be far too slow. A larger ligand breaks down only by the one or two routes that a rough search with the learned potential PET-MAD found easiest, and takes H in one order. That choice matters: for one Ru precursor, adding other cycles' carbon fragments cut the growth 7 to 600 times, and the precursor's own deposition thousands of times. The co-reactant by itself runs on all this cycle's steps, which depend on the precursor's ligands, so its own deposit, and whether growth counts as self-limited, can differ greatly between cycles on one face.", "rates": "Harmonic transition-state theory, on the adsorbates' own modes less a saddle's lowest, with those under 50 cm⁻¹ raised to that, and ideal gases with their full entropy. There's no tunnelling, and equivalent paths count once. Diffusion and a molecule's landing in its adsorbed state are assumed to have no barrier. An atom joins or leaves a solid, with no barrier, as a bare adatom. On a flat face a lone one usually lies well above the solid, so the last ligand may leave more easily at a real step or island. A metal atom can also do so with one of the face's O, as at a kink, and in a further run with one halogen. Either can give etching, which may or may not be real. Where DFT's layers of a compound film's own elements, or of Al or Zn, gather into islands, atoms also pass straight between those and the solids, which can speed etching as well as growth, though a step's values are a lone adatom's. Other atoms first have to leave theirs.", "simulation": "Our own mean-field rate equations, with 15 sites a nm² and nothing fitted to measurements, ran from the clean face for up to 100 cycles. Residues can go on building up for thousands, so even a growth that isn't marked as still changing may later fall, or stop. By-products never return, one with a metal, Si or B but no C or H leaves no faster than its vapour pressure in that functional allows (where it isn't also a reactant, and the calculated solids and 100 Pa of O2 can make it up; RPBE's is often many powers of ten above the others', and can give false etching), and the face keeps its structure. In a cycle, residues stay on top and block the face, and a solid that their chemical potentials favour is only noted. The precursor was also run by itself, on the steps that all its cycles on this face share, and once more with its metal's carbides, nitrides, oxides and phosphides free to grow and one atomic layer of the film within reach. Any carbon of its own can also become graphite, with no barrier, in a third such run, and in no other. In those three its own O, and its N except on a nitride, are crowded as its other fragments are. No other solid has a surface of its own, so the model can miss the growth of an oxide that ends a real window. The cycles ended sooner only where they repeated exactly, or were very slow to integrate. Any others are marked as still changing if their deposit varied by over 5% plus 0.005 atoms a nm² in the last 30, unless they swing. A swing's mean can depend on the time steps. The metal and each calculated compound of the film's two elements can grow, with no barrier to nucleation or to mixing, though a bare metal atom reaches a compound only through its pure solid, and one atomic layer of the earlier film can react in each cycle, or in the whole of a reactant's run by itself. Many windows rest on that depth. Bare foreign adatoms that are under 1e-20 a site name no solid, unless the face also holds islands of them, or bare carbon chains.", "crowding": "A fragment's binding weakens as in DFT's layers of it, or of one with the same two or more atoms other than H, and steeply beyond the densest, which a small cell can make too sharp for a large ligand. Any other, and NH3, is raised by the layer's spreading pressure times its van der Waals footprint, and if it's volatile by at most its binding. Any attraction in DFT's layers is left out, unless single atoms gather into islands. A gas with a calculated vapour pressure counts as volatile above 1e-4 Pa, a sharp switch that can itself start or stop the growth. Only this cycle's own layers lend their curves, so another cycle on this face may crowd the same fragment differently. A molecule that may lie on top of the layer takes almost no room, so one that evaporates slowly can pile up past a layer. A metal complex's saddle is raised as its reactants are, and any other by the mean of its two sides. There are no hydrogen bonds between unlike species, so NH3 and H2O are hindered too much. In 5678 of our rev-vdW-DF2 calculations of a fragment or a saddle in a layer of another, made after this rule was chosen, the mean rise was 0.52 eV, and 0.80 eV by this rule, whose mean error was 0.50 eV (77% of the rises' mean size). 40% of those layers were of O, CO, Cl or F, and 75% on pure metals. A full layer can jam, since a step's products need their whole size in it, which can give a false lack of growth. Growth can be very sensitive to those sizes: making one residue 7% smaller cut one cycle's a hundredfold, and giving fragments that differ only in H their own sizes, in place of one, moved some onsets by over 200 K, in several functionals alike. The model also assumes that H crowds only H, that bare metal atoms crowd only each other, that a co-reactant's own O, N, halogen, Si, B, Al or Zn species crowd only each other (but for O beside a halide or oxide precursor), and that all the rest crowd each other. In DFT's layers those groups do crowd each other. The assumption stands in for a real layer's defects and for reactions on top of it, so the groups' amounts can add up to more than a real face holds. One further run has a single group. Where a layer was calculated in two cells, and its lone fragment binds more strongly in the wider one than in the narrower, that gain is left out, as is any smaller repulsion."}, "checks_against_measurements": ["This model missed our pass mark against published processes (70% of each outcome right, and temperatures within 50 K, better than guessing their median and 75% in order). So did an earlier version, whose cases guided its changes. It ran at its own doses, on flat faces, and is fitted to no case, but wasn't built blind to any. Growth counted, self-limited or not, at any temperature that the paper tried, unless one foreign solid stayed favoured. The figures are rev-vdW-DF2's. Its new cases are too few for a pass. Of 6 processes that grew the metal, it grew it in 3, but all of those are just old cases with one more dose. In 6 that grew an oxide or a nitride, it grew no metal, but nothing else either. For 7 precursors, its temperatures of decomposition were a mean 219 K from the published ones (42% of the absolute temperature; +162 K with its sign), or 120 K (23%; +40 K) if their carbon can become graphite, against 85 K for guessing their median. Many of the published ones are only upper bounds, and one is disputed. On the old cases, which are no test of the changes, it grew the metal in 19 of the 24 that did (RPBE in 4, and rev-vdW-DF2 in 2 if every adsorbate crowds every other), and wrongly in 3 of the 11 that didn't. It was off by 78 K (16%; +58 K) in 18 lowest reported temperatures of growth, against 47 K for guessing, and by 267 K (50%; +255 K) in 8 of decomposition, or 126 K (24%; +37 K) with graphite, against 86 K. Temperatures outside 50 to 650 °C count as those ends, and without graphite 9 of the 15 precursors didn't decompose below 650 °C. Most of the processes that grew the metal burn the ligands of Ru, Rh or Ir, and none confirms the model's growth from a chloride, or of a silicide or an aluminide.", "Against the tabulated enthalpies of 26 whole reactions of 12 precursors (halides, carbonyls and RuO₄), for each molecule of precursor, the mean absolute error was 1.57 eV (47% of the mean size) in rev-vdW-DF2, 1.59 (47%) in r²SCAN+rVV10, 1.94 (57%) in optB88-vdW and 1.76 (52%) in RPBE. Every one was too far uphill in every method, so the methods' spread doesn't show this error. VASP repeated three of them in all but RPBE, and was a further 0.05 to 0.36 eV uphill (2% to 13% of the error). In rev-vdW-DF2, 93 differences between them of over 0.3 eV (5.1 on average) were 15% off, and 95% had the right sign. So rev-vdW-DF2 missed our pass mark (0.5 eV and 15%). For 3 that burn two precursors' ligands, the mean absolute error was 5.53 eV (8.9% of the mean size) in rev-vdW-DF2, 4.46 (7.1%) in r²SCAN+rVV10, 5.67 (9.1%) in optB88-vdW and 4.88 (7.8%) in RPBE. So rev-vdW-DF2 missed our pass mark (the same).", "Against 15 barriers of small molecules on Ru, Rh, Ir and NiAl, derived from measurements (three are those of functionals that match molecular beams, one of them RPBE), the mean absolute error was 0.41 eV (46% of the mean size) in rev-vdW-DF2, 0.50 (55%) in r²SCAN+rVV10, 0.35 (39%) in optB88-vdW and 0.16 (18%) in RPBE. On average rev-vdW-DF2 put the 7 from the gas 0.56 eV (77%) too low, the 5 splittings on the surface 0.29 eV (31%) too low and the 3 recombinations 0.28 eV (22%) too high. In rev-vdW-DF2, 29 differences between them of over 0.2 eV (0.87 on average) were 58% off, and 86% had the right sign. So rev-vdW-DF2 missed our pass mark (0.2 eV and 25%, with differences under 50% off and 85% right in sign). RPBE met it. Trends between faces are barely tested. No measured case had a halogen, a precursor or a large ligand, or was on Mo or a silicide.", "Against 9 binding energies of H, O and small molecules on Ru, Rh and Ir, derived from measurements, the mean absolute error was 0.33 eV (29% of the mean size) in rev-vdW-DF2, 0.49 (43%) in r²SCAN+rVV10, 0.33 (29%) in optB88-vdW and 0.29 (25%) in RPBE. In rev-vdW-DF2, all of them were too strong. RPBE's error is mostly that of NH₃ and two alkanes, which it binds too weakly or not at all. In rev-vdW-DF2, 7 differences between them of over 0.2 eV (0.61 on average) were 25% off, and 100% had the right sign. So rev-vdW-DF2 missed our pass mark (0.2 eV and 25%, with differences under 50% off and 85% right in sign). Trends between faces are barely tested. No measured case had a halogen, a precursor or a large ligand, or was on Mo or a compound."], "this_network": {"fragments": 70, "steps": {"with a saddle": 99, "with no saddle on their lowest proposed path": 2, "with an estimated top": 4, "dropped, since a fragment of theirs falls apart by itself": 1}, "layers": 15}, "how_steps_are_given": "Each functional's list is the reaction energy and the barrier (electronic, in eV), and log10 of the rate constant per second at 200, 300 and 400 °C. All are for the bare face, and count from reactants that lie apart, so crowding changes them. A rate is the constant times each reactant's coverage, and a landing's is for one site at its dose's pressure. The bonds and the prefactor are rev-vdW-DF2's, and the prefactor goes with the electronic barrier at 300 °C. The lists of fastest steps rank only scissions, chosen transfers and desorption, and not additions or most other reverse steps, which may be faster.", "cycle": {"simulation": "rev-vdW-DF2's at 375 °C", "outcome": "self-limited growth", "its last cycle's balance for each Co atom, to two figures, without traces but with side reactions, which an endless supply of gas can make huge": "Co(Me-amd)2(g) + AlI3(g) → CoAl(s) + 2 CH3CN(g) + 0.26 C2H4(g) + 2 HCN(g) + 1.5 H2(g) + 1.5 I2(g) + 1.5 CH4(g)", "doubt": "For its gases to leave at 375 °C, the model's crowding has to weaken their binding: I2's by at least 2.2 eV. On a real face they may stay, or react in another way.", "route": "One closed route along that cycle's net flows, for one unit of CoAl. Others run beside it, so its net reaction needn't be the balance. On balance this route takes up no H2.", "net": {"reaction": "Co(Me-amd)2(g) + AlI3(g) → CoAl(s) + 2 CH3CN(g) + 2 HCN(g) + H2(g) + 3/2 I2(g) + 2 CH4(g)", "electronic energy, and free energy at 200, 300 and 400 °C with each gas at 1 bar, in eV": {"rev-vdW-DF2": [4.12, -0.75, -1.62, -2.49], "r²SCAN+rVV10": [4.91, 0.04, -0.83, -1.7], "optB88-vdW": [4.09, -0.78, -1.65, -2.52], "RPBE": [2.8, -2.07, -2.94, -3.81]}, "agreement": "The functionals agree on the sign at 300 °C, where they differ by up to 2.11 eV, or 120% of its mean size.", "by_other_methods": {"about": "Enthalpy at 298 K, partly from measurement. The gases and the solid's free atoms are in each method, in Gaussians, with rev-vdW-DF2's vibrations. The atoms condense by their elements' measured enthalpies of sublimation (CRC Handbook, 2000), and a compound forms from its elements in rev-vdW-DF2. It has no spin–orbit coupling, whose lowering of a heavy atom would put deposition further downhill. No rate or simulation uses it. Against the tabulated enthalpies of 12 reductions of gaseous halides and oxides by H₂, the mean absolute error was 0.46 eV (20% of the mean size) in ωB97M-V, 0.55 (23%) in ωB97M(2) and 0.35 (15%) in CCSD(T). So ωB97M-V missed our pass mark (0.5 eV and 15%). On the 26 reactions by which the slabs' methods were checked, the mean absolute error was 0.72 eV (21% of the mean size) in ωB97M-V, 0.85 (25%) in ωB97M(2) and 0.32 (9.4%) in CCSD(T). On the 3 that burn ligands, the mean absolute error was 1.68 eV (2.7% of the mean size) in ωB97M-V, 1.68 (2.7%) in ωB97M(2) and 0.32 (2.1%) in CCSD(T) (on the 1 that gave a value). No scored case had Rh or Ir. The double hybrid ωB97M(2) can break down on Ni and Co complexes: it gives 4.0 eV for Ni(CO)4 → Ni + 4 CO, over twice CCSD(T)'s 1.9. No scored case had Co.", "enthalpy_at_25_°C_eV": {"ωB97M-V": 3.34, "ωB97M(2)": 3.33}}}, "doses": [{"dose": "Co(Me-amd)2", "sum": "Co(Me-amd)2(g) → Co(s) + 2 CH3CN(g) + 2 HCN(g) + 5 H2(g) + C2*", "steps": [{"step": "Co(Me-amd)2(g) → Co(Me-amd)2*", "rev-vdW-DF2": [-3.69, 0.0, 3.7, 3.7, 3.7], "r²SCAN+rVV10": [-3.92, 0.0, 3.7, 3.7, 3.7], "optB88-vdW": [-3.6, 0.0, 3.7, 3.7, 3.7], "RPBE": [-0.7, 0.0, -0.9, -2.0, -2.7]}, {"step": "Co(Me-amd)2* → Co(Me-amd)* + Me-amd*", "note": "Its top is the highest of several saddles.", "rev-vdW-DF2": [-0.09, 0.42, 8.3, 9.1, 9.6], "r²SCAN+rVV10": [0.03, 0.54, 7.0, 8.0, 8.7], "optB88-vdW": [-0.13, 0.43, 8.2, 9.0, 9.5], "RPBE": [0.21, 10.6, 11.0, 11.2], "bonds_at_the_saddle": "Co–N 2.01 Å", "log10_prefactor": 12.8}, {"step": "Co(Me-amd)* → Co* + Me-amd*", "rev-vdW-DF2": [-0.27, 0.22, 10.6, 11.0, 11.3], "r²SCAN+rVV10": [7.8, 8.7, 9.4], "optB88-vdW": [-0.23, 0.18, 11.0, 11.4, 11.6], "RPBE": [-0.38, 0.13, 11.5, 11.8, 12.0], "bonds_at_the_saddle": "Co–N 2.44 Å", "log10_prefactor": 12.9}, {"step": "Me-amd* → CH3NC(CH3)NCH2* + H*", "times": "2", "rev-vdW-DF2": [-0.44, 0.37, 9.0, 9.5, 9.8], "r²SCAN+rVV10": [-0.49, 0.33, 9.5, 9.9, 10.1], "optB88-vdW": [-0.35, 7.9, 8.6, 9.0], "RPBE": [0.06, 0.78, 4.7, 5.9, 6.8], "bonds_at_the_saddle": "C–H 1.47 Å", "log10_prefactor": 12.8}, {"step": "CH3NC(CH3)NCH2* → CH3NC(CH3)NCH* + H*", "times": "2", "rev-vdW-DF2": [-0.37, 0.24, 13.0, 13.1, 13.1], "r²SCAN+rVV10": [-0.44, 0.19, 13.0, 13.1, 13.1], "optB88-vdW": [-0.35, 12.6, 13.0, 13.1], "RPBE": [-0.67, 0.0, 13.0, 13.1, 13.1], "bonds_at_the_saddle": "C–H 1.55 Å", "log10_prefactor": 15.2}, {"step": "CH3NC(CH3)NCH* → CH2NC(CH3)NCH* + H*", "times": "2", "rev-vdW-DF2": [-0.18, 0.72, 5.8, 6.9, 7.7], "r²SCAN+rVV10": [-0.35, 0.6, 7.1, 8.0, 8.6], "optB88-vdW": [-0.03, 0.88, 4.2, 5.5, 6.5], "RPBE": [0.22, 1.09, 1.9, 3.7, 4.9], "bonds_at_the_saddle": "C–H 1.52 Å", "log10_prefactor": 13.3}, {"step": "CH2NC(CH3)NCH* → CHNC(CH3)NCH* + H*", "times": "2", "rev-vdW-DF2": [-0.34, 11.4, 11.7, 12.0], "r²SCAN+rVV10": [-0.43, 0.22, 12.2, 12.4, 12.5], "optB88-vdW": [-0.22, 0.41, 10.1, 10.6, 11.0], "RPBE": [-0.27, 0.36, 10.6, 11.1, 11.4], "bonds_at_the_saddle": "C–H 1.61 Å", "log10_prefactor": 14.2}, {"step": "CHNC(CH3)NCH* → CHNC(CH3)NC* + H*", "times": "2", "rev-vdW-DF2": [-0.46, 0.33, 10.8, 11.2, 11.5], "r²SCAN+rVV10": [-0.47, 0.39, 10.1, 10.6, 11.0], "optB88-vdW": [-0.45, 0.33, 10.8, 11.2, 11.5], "RPBE": [-0.74, 0.18, 12.3, 12.5, 12.6], "bonds_at_the_saddle": "C–H 1.50 Å", "log10_prefactor": 14.1}, {"step": "CHNC(CH3)NC* → CH3C(N)NC* + CH*", "times": "2", "rev-vdW-DF2": [-0.6, 0.96, 2.9, 4.6, 5.8], "r²SCAN+rVV10": [-0.65, 2.3, 4.1, 5.4], "optB88-vdW": [-0.59, 0.95, 3.1, 4.7, 5.9], "RPBE": [-0.55, 1.14, 1.0, 3.0, 4.4], "bonds_at_the_saddle": "N–C 1.95 Å", "log10_prefactor": 13.1}, {"step": "CH3C(N)NC* → CH3CN* + CN*", "times": "2", "rev-vdW-DF2": [-0.36, 0.85, 4.0, 5.6, 6.7], "r²SCAN+rVV10": [0.77, 4.9, 6.3, 7.3], "optB88-vdW": [-0.38, 0.78, 4.7, 6.2, 7.2], "RPBE": [-0.17, 1.03, 2.1, 4.0, 5.3], "bonds_at_the_saddle": "N–C 1.92 Å", "log10_prefactor": 13.0}, {"step": "CH3CN* → CH3CN(g)", "times": "2", "rev-vdW-DF2": [2.17, 2.17, -5.2, -1.4, 1.4], "r²SCAN+rVV10": [2.52, 2.52, -9.0, -4.4, -1.3], "optB88-vdW": [2.06, 2.06, -4.2, -0.5, 2.1], "RPBE": [1.17, 1.17, 5.4, 7.4, 8.8], "log10_prefactor": 17.7}, {"step": "CH* → C* + H*", "times": "2", "rev-vdW-DF2": [-0.14, 0.9, 4.3, 5.9, 6.9], "r²SCAN+rVV10": [-0.25, 0.85, 4.9, 6.3, 7.3], "optB88-vdW": [-0.1, 0.95, 3.8, 5.4, 6.6], "RPBE": [1.14, 1.8, 3.8, 5.2], "bonds_at_the_saddle": "C–H 1.53 Å", "log10_prefactor": 13.8}, {"step": "CN* + H* → HCN*", "times": "2", "rev-vdW-DF2": [0.03, 1.0, 2.5, 4.3, 5.7], "r²SCAN+rVV10": [0.03, 1.07, 1.7, 3.7, 5.1], "optB88-vdW": [0.02, 1.03, 2.2, 4.1, 5.4], "RPBE": [0.99, 2.5, 4.4, 5.7], "bonds_at_the_saddle": "C–H 1.41 Å", "log10_prefactor": 13.1}, {"step": "HCN* → HCN(g)", "times": "2", "rev-vdW-DF2": [2.29, 2.29, -6.8, -2.6, 0.3], "r²SCAN+rVV10": [2.67, 2.67, -10.8, -5.9, -2.5], "optB88-vdW": [2.17, 2.17, -5.5, -1.6, 1.2], "RPBE": [1.47, 1.47, 1.9, 4.6, 6.4], "log10_prefactor": 17.5}, {"step": "2 C* → C2*", "rev-vdW-DF2": [0.5, 1.68, -4.3, -1.2, 1.0], "r²SCAN+rVV10": [0.77, 1.94, -7.0, -3.5, -1.0], "optB88-vdW": [0.38, 1.67, -4.2, -1.1, 1.1], "RPBE": [0.2, 1.73, -4.9, -1.7, 0.6], "bonds_at_the_saddle": "C–C 2.00 Å", "log10_prefactor": 13.6}, {"step": "2 H* → H2*, with no saddle by assumption", "times": "5", "note": "Many starts of H2* fell apart as they relaxed on the learned potential PET-MAD, so the simulation lets it split and rejoin with no saddle, beside any path that has one. DFT didn't test that.", "reaction_energy_eV": {"rev-vdW-DF2": 1.43, "r²SCAN+rVV10": 1.67, "optB88-vdW": 1.3, "RPBE": 1.2}}, {"step": "H2* → H2(g)", "times": "5", "rev-vdW-DF2": [0.04, 0.04, 11.6, 11.5, 11.4], "r²SCAN+rVV10": [0.04, 0.04, 11.7, 11.6, 11.5], "optB88-vdW": [0.05, 0.05, 11.5, 11.4, 11.3], "RPBE": [0.0, 0.0, 12.1, 11.9, 11.8], "log10_prefactor": 11.9}, {"step": "Co* → Co(s)", "note": "r²SCAN+rVV10's energy is left out, since the adatom's borrowed change with spin wouldn't cancel against the solid's own. That functional's simulation still uses it.", "reaction_energy_eV": {"rev-vdW-DF2": -0.96, "optB88-vdW": -0.91, "RPBE": -0.7}}]}, {"dose": "AlI3", "sum": "Co(s) + AlI3(g) → CoAl(s) + 3/2 I2(g)", "steps": [{"step": "AlI3(g) → AlI3*", "rev-vdW-DF2": [-3.56, 0.0, 4.6, 4.6, 4.5], "r²SCAN+rVV10": [-3.9, 0.0, 4.4, 4.6, 4.5], "optB88-vdW": [-3.36, 0.0, 4.6, 4.6, 4.5], "RPBE": [-2.09, 0.0, 4.6, 4.6, 4.5]}, {"step": "AlI3* → AlI* + 2 I*, with no saddle by assumption", "note": "Many starts of AlI3* fell apart as they relaxed on the learned potential PET-MAD, so the simulation lets it split and rejoin with no saddle, beside any path that has one. DFT didn't test that.", "reaction_energy_eV": {"r²SCAN+rVV10": -0.79, "optB88-vdW": -0.67, "RPBE": -0.8}}, {"step": "AlI* → Al* + I*", "rev-vdW-DF2": [-0.15, 0.39, 8.2, 8.9, 9.4], "r²SCAN+rVV10": [-0.18, 0.5, 7.0, 7.9, 8.6], "optB88-vdW": [-0.06, 0.44, 7.6, 8.4, 9.0], "RPBE": [0.27, 0.79, 3.9, 5.3, 6.4], "bonds_at_the_saddle": "Al–I 3.96 Å", "log10_prefactor": 12.3}, {"step": "Co(s) + Al* → CoAl(s)", "reaction_energy_eV": {"rev-vdW-DF2": -0.65, "r²SCAN+rVV10": -0.53, "optB88-vdW": -0.62, "RPBE": -0.77}}, {"step": "2 I* → I2(g)", "times": "3/2", "note": "No minimum was found for I2*, whose pieces stand for it.", "rev-vdW-DF2": [4.36, 4.36, -30.1, -22.2, -16.6], "r²SCAN+rVV10": [4.88, 4.88, -35.6, -26.7, -20.4], "optB88-vdW": [4.25, 4.25, -28.9, -21.2, -15.7], "RPBE": [3.38, 3.38, -19.7, -13.5, -9.3], "log10_prefactor": 16.2}]}, {"dose": "H2", "sum": "4 H2(g) + C2* → 2 CH4(g)", "steps": [{"step": "H2(g) → H2*", "times": "4", "rev-vdW-DF2": [-0.04, 0.0, 5.8, 5.7, 5.7], "r²SCAN+rVV10": [-0.04, 0.0, 5.8, 5.7, 5.7], "optB88-vdW": [-0.05, 0.0, 5.8, 5.7, 5.7], "RPBE": [0.0, 0.0, 5.8, 5.7, 5.7]}, {"step": "H2* → 2 H*, with no saddle by assumption", "times": "4", "note": "Many starts of H2* fell apart as they relaxed on the learned potential PET-MAD, so the simulation lets it split and rejoin with no saddle, beside any path that has one. DFT didn't test that.", "reaction_energy_eV": {"rev-vdW-DF2": -1.43, "r²SCAN+rVV10": -1.67, "optB88-vdW": -1.3, "RPBE": -1.2}}, {"step": "C2* + H* → CHC*", "rev-vdW-DF2": [2.3, 4.2, 5.5], "r²SCAN+rVV10": [-0.32, 2.3, 4.2, 5.5], "optB88-vdW": [-0.27, 1.06, 1.8, 3.8, 5.2], "RPBE": [-0.35, 0.99, 2.5, 4.4, 5.7], "bonds_at_the_saddle": "C–H 1.62 Å", "log10_prefactor": 13.1}, {"step": "CHC* + H* → C2H2*", "rev-vdW-DF2": [-0.25, 0.92, 3.8, 5.5, 6.8], "r²SCAN+rVV10": [-0.3, 0.96, 3.4, 5.2, 6.5], "optB88-vdW": [-0.25, 0.95, 3.4, 5.2, 6.5], "RPBE": [-0.32, 0.85, 4.5, 6.1, 7.3], "bonds_at_the_saddle": "C–H 1.58 Å", "log10_prefactor": 13.6}, {"step": "C2H2* → 2 CH*", "rev-vdW-DF2": [0.31, 1.62, -3.6, -0.7, 1.4], "r²SCAN+rVV10": [0.37, 1.71, -4.6, -1.5, 0.7], "optB88-vdW": [0.34, 1.58, -3.2, -0.4, 1.7], "RPBE": [0.26, 1.63, -3.7, -0.8, 1.3], "bonds_at_the_saddle": "C–C 2.11 Å", "log10_prefactor": 13.6}, {"step": "CH* + H* → CH2*", "times": "2", "rev-vdW-DF2": [0.65, 0.69, 5.7, 7.0, 8.0], "r²SCAN+rVV10": [0.65, 0.7, 5.6, 6.9, 7.9], "optB88-vdW": [0.65, 0.71, 5.5, 6.9, 7.9], "RPBE": [0.62, 0.68, 5.8, 7.1, 8.1], "bonds_at_the_saddle": "C–H 1.50 Å", "log10_prefactor": 13.1}, {"step": "CH2* + H* → CH3*", "times": "2", "rev-vdW-DF2": [0.5, 6.8, 7.8, 8.6], "r²SCAN+rVV10": [0.19, 0.62, 5.5, 6.8, 7.7], "optB88-vdW": [0.01, 0.44, 7.4, 8.3, 9.0], "RPBE": [0.02, 0.45, 7.3, 8.2, 8.9], "bonds_at_the_saddle": "C–H 1.72 Å", "log10_prefactor": 12.2}, {"step": "CH3* + H* → CH4*", "times": "2", "rev-vdW-DF2": [0.46, 1.06, 2.0, 4.1, 5.6], "r²SCAN+rVV10": [0.7, 1.21, 0.3, 2.7, 4.4], "optB88-vdW": [0.29, 1.0, 2.6, 4.6, 6.0], "RPBE": [-0.03, 0.9, 3.7, 5.5, 6.7], "bonds_at_the_saddle": "C–H 1.51 Å", "log10_prefactor": 13.4}, {"step": "CH4* → CH4(g)", "times": "2", "rev-vdW-DF2": [0.12, 0.12, 11.6, 11.6, 11.6], "r²SCAN+rVV10": [0.13, 0.13, 11.5, 11.5, 11.5], "optB88-vdW": [0.15, 0.15, 11.2, 11.3, 11.3], "RPBE": [-0.05, 0.0, 13.0, 13.1, 12.8], "log10_prefactor": 12.6}]}]}, "competing_reactions": {"fastest_steps_of_each_reactant_and_ligand": {"Co(Me-amd)2*": [{"step": "Co(Me-amd)2* → Co(Me-amd)* + Me-amd*", "values": "as above"}, {"step": "Co(Me-amd)2* → Co(CH3NC(CH3)NCH2)(Me-amd)* + H*", "rev-vdW-DF2": [-0.3, 0.55, 8.0, 8.8, 9.3], "r²SCAN+rVV10": [0.59, 7.6, 8.5, 9.1], "optB88-vdW": [-0.21, 6.9, 7.9, 8.6], "RPBE": [-0.6, 0.64, 7.0, 8.0, 8.7], "bonds_at_the_saddle": "C–H 1.48 Å", "log10_prefactor": 13.7}, {"step": "Co(Me-amd)2* + H* → Co(Me-amd)* + HMe-amd*", "note": "Its top is the highest of several saddles.", "rev-vdW-DF2": [0.52, 2.0, -10.1, -6.2, -3.4], "r²SCAN+rVV10": [-13.1, -8.6, -5.5], "optB88-vdW": [0.49, 1.92, -9.3, -5.5, -2.9], "RPBE": [0.13, 1.56, -5.5, -2.3, -0.2], "bonds_at_the_saddle": "Co–N 3.47 Å, N–H 1.03 Å", "log10_prefactor": 11.4}, {"step": "Co(Me-amd)2* → Co(Me-amd)2(g)", "rev-vdW-DF2": [3.69, 3.69, -14.2, -7.5, -2.8], "r²SCAN+rVV10": [3.92, 3.92, -16.6, -9.5, -4.6], "optB88-vdW": [3.6, 3.6, -13.3, -6.7, -2.2], "RPBE": [0.7, 0.7, 13.0, 13.1, 13.1], "log10_prefactor": 24.9}], "AlI3*": [{"step": "AlI3* → AlI* + 2 I*, with no saddle by assumption", "values": "as above"}, {"step": "AlI3* → AlI2* + I*", "rev-vdW-DF2": [-0.5, 0.13, 11.1, 11.3, 11.5], "r²SCAN+rVV10": [-0.61, 0.19, 10.4, 10.7, 11.0], "optB88-vdW": [-0.5, 0.08, 11.5, 11.7, 11.8], "RPBE": [-0.59, 11.2, 11.4, 11.6], "bonds_at_the_saddle": "Al–I 3.51 Å", "log10_prefactor": 12.4}, {"step": "AlI3* → AlI3(g)", "rev-vdW-DF2": [3.56, 3.56, -19.5, -13.1, -8.7], "r²SCAN+rVV10": [3.9, 3.9, -23.2, -16.2, -11.2], "optB88-vdW": [3.36, 3.36, -17.4, -11.4, -7.2], "RPBE": [2.09, 2.09, -3.9, -0.3, 2.3], "log10_prefactor": 18.1}], "H2*": [{"step": "H2* → H2(g)", "values": "as above"}, {"step": "H2* → 2 H*", "rev-vdW-DF2": [-1.43, 0.07, 10.5, 10.5, 10.6], "r²SCAN+rVV10": [-1.67, 0.01, 11.1, 11.1, 11.1], "optB88-vdW": [-1.3, 0.08, 10.3, 10.4, 10.5], "RPBE": [-1.2, 0.15, 9.6, 9.8, 10.0], "bonds_at_the_saddle": "H–H 0.76 Å", "log10_prefactor": 11.1}], "Me-amd*": [{"step": "Me-amd* → CH3NC(CH3)NCH2* + H*", "values": "as above"}]}, "the_precursor_alone": {"about": "One dose and purge of the precursor on the clean face at 400 °C, in rev-vdW-DF2's simulation.", "gases_given_off_less_taken_up_per_nm2": {"H2(g)": 22, "HCN(g)": 8.9, "CH3CN(g)": 8.9, "Co(Me-amd)2(g)": -4.7, "C2H2(g)": 0.012}, "left_on_each_nm2": {"C2*": 4.4, "Al(Me-amd)*": 0.44, "Co*": 0.3}, "one_of_its_routes": "Co(Me-amd)2(g) → Co(s) + 2 CH3CN(g) + 2 HCN(g) + 5 H2(g) + C2*", "steps": [{"step": "Co(Me-amd)2(g) → Co(Me-amd)2*", "values": "as above"}, {"step": "Co(Me-amd)2* → Co(Me-amd)* + Me-amd*", "values": "as above"}, {"step": "Co(Me-amd)* → Co(CH3NC(CH3)NCH2)* + H*", "rev-vdW-DF2": [-0.75, 0.31, 10.8, 11.2, 11.5], "r²SCAN+rVV10": [-0.9, 0.25, 11.5, 11.8, 12.0], "optB88-vdW": [-0.58, 0.39, 9.9, 10.5, 10.9], "RPBE": [0.39, 10.0, 10.5, 10.9], "bonds_at_the_saddle": "C–H 1.45 Å", "log10_prefactor": 13.9}, {"step": "Co(CH3NC(CH3)NCH2)* → Co* + CH3NC(CH3)NCH2*", "rev-vdW-DF2": [0.04, 0.72, 4.8, 6.1, 7.1], "r²SCAN+rVV10": [0.3, 1.5, 3.4, 4.8], "optB88-vdW": [0.0, 0.62, 5.8, 7.0, 7.9], "RPBE": [0.35, 0.91, 2.6, 4.4, 5.7], "bonds_at_the_saddle": "Co–N 2.98 Å", "log10_prefactor": 12.4}, {"step": "Me-amd* → CH3NC(CH3)NCH2* + H*", "values": "as above"}, {"step": "CH3NC(CH3)NCH2* → CH3NC(CH3)NCH* + H*", "times": "2", "values": "as above"}, {"step": "CH3NC(CH3)NCH* → CH2NC(CH3)NCH* + H*", "times": "2", "values": "as above"}, {"step": "CH2NC(CH3)NCH* → CHNC(CH3)NCH* + H*", "times": "2", "values": "as above"}, {"step": "CHNC(CH3)NCH* → CHNC(CH3)NC* + H*", "times": "2", "values": "as above"}, {"step": "CHNC(CH3)NC* → CH3C(N)NC* + CH*", "times": "2", "values": "as above"}, {"step": "CH3C(N)NC* → CH3CN* + CN*", "times": "2", "values": "as above"}, {"step": "CH3CN* → CH3CN(g)", "times": "2", "values": "as above"}, {"step": "CH* → C* + H*", "times": "2", "values": "as above"}, {"step": "CN* + H* → HCN*", "times": "2", "values": "as above"}, {"step": "HCN* → HCN(g)", "times": "2", "values": "as above"}, {"step": "2 C* → C2*", "values": "as above"}, {"step": "2 H* → H2*, with no saddle by assumption", "times": "5", "values": "as above"}, {"step": "H2* → H2(g)", "times": "5", "values": "as above"}, {"step": "Co* → Co(s)", "values": "as above"}]}, "by_thermodynamics": {"about": "Each reactant's most favourable overall reaction by itself or with the film, whatever its rate, among the calculated solids and this network's gases, by rev-vdW-DF2's free energy at 300 °C.", "Co(Me-amd)2": {"reaction": "4 CoAl(s) + Co(Me-amd)2(g) → 4 AlN(s) + 5 Co(s) + 7/2 C(s) + 9/2 CH4(g)", "electronic energy, and free energy at 200, 300 and 400 °C with each gas at 1 bar, in eV": {"rev-vdW-DF2": [-11.4, -13.21, -13.5, -13.78], "r²SCAN+rVV10": [-12.93, -14.73, -15.03, -15.31], "optB88-vdW": [-12.29, -14.09, -14.39, -14.67], "RPBE": [-9.75, -11.55, -11.85, -12.13]}, "agreement": "The functionals agree on the sign at 300 °C, where they differ by up to 3.18 eV, or 23% of its mean size."}, "AlI3": "none", "H2": "none"}, "decomposition_in_the_gas": {"method": "Single points in Gaussian bases in our DFT code, on PBE0-D3(BJ) structures, for the single steps that a search with the learned potential OrbMol-v2 found likeliest. Saddles have transition-state theory's rates, and bonds that break without one a ceiling, from rejoining at every collision. The rates are for 10 Pa of the vapour in 100 Pa of N2, and are forward ones alone, so less is lost where the products rejoin. Surfaces, chains and routes of several steps aren't counted, and can be far faster. Against 5 measured rates of silanes' and aluminium alkyls' eliminations at high pressure, the rates were off by a mean factor of 18.1 in ωB97M-V, 19.8 in PBE0-D3(BJ) and 86.0 in r²SCAN-D4. As free-energy barriers, in ωB97M-V, 8 differences between them of over 0.2 eV (0.68 on average) were 29% off, and 100% had the right sign. So ωB97M-V missed our pass mark (tenfold, with differences under 50% off and 85% right in sign). No transition metal's rate was checked, nor the slowing at low pressure. These rates aren't in the simulation.", "Co(Me-amd)2": {"fastest_at_400_°C": "Co(Me-amd)2 → CoH(Me-amd) + CH3NC(CH3)NCH2", "log10 of a ceiling on the calculated channels' forward rate per second at 200, 300 and 400 °C": {"ωB97M-V": [-8.4, -3.3, 0.2], "PBE0-D3(BJ)": [-9.8, -4.4, -0.7], "r²SCAN-D4": [-8.3, -3.6, -0.1], "ωB97M(2)": [-9.2, -4.0, -0.3]}}, "AlI3": {"fastest_at_400_°C": "AlI3 → AlI2 + I", "log10 of a ceiling on the calculated channels' forward rate per second at 200, 300 and 400 °C": {"ωB97M-V": [-21.0, -15.3, -11.3], "PBE0-D3(BJ)": [-20.9, -15.2, -11.2], "r²SCAN-D4": [-20.4, -14.8, -10.9], "ωB97M(2)": [-22.0, -16.1, -12.0], "CCSD(T)": [-21.9, -16.1, -12.0]}, "notes_on_the_results": {"doubts": ["The splitting of Al2I6 isn't counted as decomposition. In ωB97M-V, 14.1% of the formula units in 10 Pa are single AlI3 at 100 °C, and 100% at 400 °C. The total lacks their reactions with each other, and the oligomers' own channels."]}}, "H2": {"fastest_at_400_°C": "H2 → 2 H", "log10 of a ceiling on the calculated channels' forward rate per second at 200, 300 and 400 °C": {"ωB97M-V": [-39.8, -31.6, -25.8], "PBE0-D3(BJ)": [-38.0, -30.1, -24.5], "r²SCAN-D4": [-39.4, -31.3, -25.6], "ωB97M(2)": [-39.8, -31.6, -25.8], "CCSD(T)": [-40.2, -31.9, -26.1]}}}}, "simulated_growth": {"about": "Simulated every 25 °C. Growth is the metal's atoms a nm² in the last cycle, and counts from 0.15. It's unlimited, as in chemical vapour deposition, if it's over 30 or if a dose of the precursor by itself still deposits over a quarter as much after 200 to 1,900 s of it, on the shared steps, which lack any traps or routes that this cycle's add. That deposit may then still be changing, by tenfold or more. What one reactant deposits otherwise is named at about that share, and etching is a net loss of the metal. Such rates assume an endless supply of gas. Self-limited growth needn't be saturated, since the cycle may clear the residues that stop a reactant by itself. A window is where growth is self-limited, the metal's share of the deposit is within 9 at.% of the film's, the precursor doesn't go on depositing with its residues, and no foreign solid is named. One is named only if it's favoured at the end of every dose (in unlimited growth, of the precursor's), among the elements and the incomplete set of compounds, nearly all binary, that were calculated. The face also has to hold over one atom a nm² of each of its foreign elements, even if only in whole ligands, so a solid may be favoured within a window too. Of several, the one that gains most for each of its atoms is named, though another may be more stable. All four functionals put every checked deposition from a halide, a carbonyl or RuO4 too far uphill, by about half of its enthalpy's mean size, so a lack of growth, or etching, may be false even where they agree.", "doubt": "The precursor's carbon has no sink in the model's main runs, so any that stays shuts the face, and limits the growth by assumption. A lack of deposition by the precursor alone, or a window's upper end, is therefore no sign that it's stable. In the other limit, if its carbon can also become graphite with no barrier, which may be too easy, the precursor alone first goes on depositing at 150 °C in rev-vdW-DF2. Only bare C atoms and chains become graphite, so any other fragments can jam the face, and delay that by over 100 K. Each functional takes free Co(Me-amd)2 at its own lowest spin, with 1 unpaired electron in rev-vdW-DF2, but 3 in r²SCAN+rVV10. On the face they all began from rev-vdW-DF2's spin, so one that favours another may bind it too weakly, by up to several tenths of an eV.", "rev-vdW-DF2": {"outcomes": {"50 to 100 °C": "no growth of CoAl, with solid AlN favoured", "125 to 150 °C": "self-limited growth, off the film's composition, with solid AlN favoured", "175 to 225 °C": "no growth of CoAl, with solid C favoured", "250 to 300 °C": "self-limited growth, off the film's composition, with solid C favoured", "325 °C": "self-limited growth, off the film's composition", "350 to 650 °C": "self-limited growth"}, "°C": [100, 150, 200, 250, 300, 350, 400], "Co in a cycle": [0.037, 1.0, 0.15, 0.41, 3.4, 4.5, 4.5], "Al in a cycle": [0, 0.034, 0.0091, 0.095, 3.2, 4.5], "Co from the precursor alone, with no sink for its carbon": [0, 0.0088, 0, 0, 0, 0, 0], "Co from the precursor alone, if its residues can form solids, and its carbon graphite, with no barrier": [0, 0.3, 5.3, 55, 220, 500, 1000], "earlier_cycles_that_did_grow_where_the_last_doesn't,_if_ten_or_more": {"175 °C": 35, "200 °C": 31, "225 °C": 14}, "C left in broken ligands by its first dose": [12, 12, 7.0, 8.9, 8.9, 8.9, 8.9], "at_100_°C_where_the_cycles_give_no_growth": {"left_on_each_nm2": {"H*": 7.5, "CH3C(N)NC*": 4.6, "I*": 4.3, "CN*": 0.13}, "most_limiting_step": "HCN* → HCN(g), in the dose and purge of Co(Me-amd)2. Its barrier on the bare face is 2.29 eV. Made ten times faster both ways, it raises the growth a few cycles later from 0.037 to 0.09, the most of 18 tried that pile up no residue. Over the last 20 of 200 more cycles the mean growth is 0.093 with that haste, and 0.037 without."}}, "r²SCAN+rVV10": {"°C": [100, 150, 200, 250, 300, 350, 400], "Co in a cycle": [0, 3.2], "Al in a cycle": [0, 0, 0.0082, 0.012, 0.041, 0.084, 0.24], "Co from the precursor alone, with no sink for its carbon": [0, 0, 0.017, 0, 0, 0, 0], "Co from the precursor alone, if its residues can form solids, and its carbon graphite, with no barrier": [0.0058, 0.0062, 6.3, 17], "still_changing_in_the_last_cycle": "75 °C", "C left in broken ligands by its first dose": [11, 11, 7.7, 6.6, 6.7, 7.5, 8.3], "at_150_°C_where_the_cycles_give_no_growth": {"most_limiting_step": "CH3C(N)NC* → CH3CN* + CN*, in the dose and purge of H2. Its barrier on the bare face is 0.77 eV. Made ten times faster both ways, it raises the growth a few cycles later from 0.097 to 0.17, the most of 24 tried that pile up no residue. Over the last 20 of 200 more cycles the mean growth is 0.17 with that haste, and 0.097 without."}}, "optB88-vdW": {"outcomes": {"50 °C": "no growth of CoAl, with solid C favoured", "75 °C": "no growth of CoAl, with solid AlN favoured", "100 °C": "self-limited growth, off the film's composition, with solid AlN favoured", "125 °C": "self-limited growth, off the film's composition, with solid C favoured", "150 °C": "no growth of CoAl, with solid C favoured", "175 to 275 °C": "self-limited growth, off the film's composition, with solid C favoured", "300 to 400 °C": "self-limited growth, off the film's composition", "425 to 575 °C": "self-limited growth", "600 to 650 °C": "self-limited growth, off the film's composition"}, "°C": [100, 150, 200, 250, 300, 350, 400], "Co in a cycle": [0.27, 0.13, 0.18, 1.4, 4.3, 4.5, 4.5], "Al in a cycle": [0, 0, 0, 0.018, 0.62, 2.7], "Co from the precursor alone, with no sink for its carbon": [0.0088, 0, 0, 0, 0, 0, 0], "Co from the precursor alone, if its residues can form solids, and its carbon graphite, with no barrier": [0.018, 0.79, 20, 140, 400, 840, 1600], "still_changing_in_the_last_cycle": "100 °C", "earlier_cycles_that_did_grow_where_the_last_doesn't,_if_ten_or_more": {"50 °C": 28, "150 °C": 13}, "C left in broken ligands by its first dose": [12, 7.8, 8.9, 8.9, 8.9, 8.9], "at_75_°C_where_the_cycles_give_no_growth": {"left_on_each_nm2": {"H*": 6.2, "CH3C(N)NC*": 4.4, "I*": 4.3, "CN*": 0.24}, "most_limiting_step": "CH3C(N)NC* → CH3CN* + CN*, in the dose and purge of H2. Its barrier on the bare face is 0.78 eV. Made ten times faster both ways, it raises the growth a few cycles later from 0.067 to 0.11, the most of 19 tried that pile up no residue. Over the last 20 of 200 more cycles the mean growth is 0.058 with that haste, and 0.025 without."}}, "RPBE": {"outcomes": {"50 to 100 °C": "no growth of CoAl, with solid AlN favoured", "125 to 425 °C": "no growth of CoAl", "450 to 500 °C": "etching", "525 to 650 °C": "etching; a dose converts or removes nearly all of the main solid within reach, so the amounts may depend on that assumed depth"}, "°C": [100, 150, 200, 250, 300, 350, 400], "Co in a cycle": [0.031, 0.048, 0.0062, 0.0053, 0, 0, -0.027], "Al in a cycle": [0, 0, 0, 0.0053, 0, 0, -0.027], "Co from the precursor alone, with no sink for its carbon": [0, 0, 0, 0, 0, 0, 0], "Co from the precursor alone, if its residues can form solids, and its carbon graphite, with no barrier": [0.0059, 0.0061, 0, 0, 0, 0, 0], "still_changing_in_the_last_cycle": "175 to 200 °C", "C left in broken ligands by its first dose": [1.9, 0.23, 0.06, 0.021, 0.009, 0, 0], "at_400_°C_where_the_cycles_give_no_growth": {"left_on_each_nm2": {"I*": 4.4, "Co*": 0.33}}}, "rev-vdW-DF2, if every adsorbate crowds every other": {"50 to 75 °C": "no growth of CoAl", "100 to 125 °C": "no growth of CoAl, with solid AlN favoured", "150 to 225 °C": "no growth of CoAl", "250 to 325 °C": "self-limited growth, off the film's composition", "350 to 650 °C": "self-limited growth"}, "rev-vdW-DF2, if a metal atom can join or leave the film with one halogen, as at a kink": {"50 to 100 °C": "no growth of CoAl, with solid AlN favoured", "125 to 150 °C": "self-limited growth, off the film's composition, with solid AlN favoured", "175 to 225 °C": "no growth of CoAl, with solid C favoured", "250 to 300 °C": "self-limited growth, off the film's composition, with solid C favoured", "325 °C": "self-limited growth, off the film's composition", "350 to 650 °C": "self-limited growth"}}, "one_simulated_cycle": {"about": "Cycle 8 of rev-vdW-DF2's simulation at 375 °C, on each nm². Only the largest amounts are given.", "doses": [{"dose": "Co(Me-amd)2", "gases_given_off_less_taken_up": {"H2(g)": 22, "HCN(g)": 8.9, "CH3CN(g)": 8.9, "Co(Me-amd)2(g)": -4.5, "C2H2(g)": 0.016, "C2H4(g)": 0.0095}, "left_after_its_purge": {"C2*": 4.4, "I*": 4.4, "Co*": 0.25}, "change_in_solids": {"Co(s)": 3.9, "CoAl(s)": 0.36}}, {"dose": "AlI3", "gases_given_off_less_taken_up": {"I2(g)": 6.7, "AlI3(g)": -4.5, "I(g)": 0.12, "AlI(g)": 0.017}, "left_after_its_purge": {"C2*": 4.4, "I*": 4.4, "Al*": 0.35}, "change_in_solids": {"CoAl(s)": 4.1, "Co(s)": -3.9}}, {"dose": "H2", "gases_given_off_less_taken_up": {"H2(g)": -16, "CH4(g)": 6.6, "C2H4(g)": 1.1, "HI(g)": 0.0074}, "left_after_its_purge": {"I*": 4.4, "Al*": 0.36}, "change_in_solids": {}}]}, "simulated_window_up_to_400_°C": {"rev-vdW-DF2": "350 to 400 °C", "r²SCAN+rVV10": "none", "optB88-vdW": "none", "RPBE": "none", "agreement": "The functionals disagree on whether there is one.", "rev-vdW-DF2, if every adsorbate crowds every other": "350 to 400 °C", "rev-vdW-DF2, if a metal atom can join or leave the film with one halogen, as at a kink": "350 to 400 °C", "what the precursor's own deposition leaves of each window if its carbon can also become graphite with no barrier": {"rev-vdW-DF2": "none"}, "caveat": "Within rev-vdW-DF2's window, a long dose of the precursor by itself favours solid C. It might go on decomposing on that solid, which the model can't show, so a real window may end far lower.", "solids_within_a_cycle": "At 375 °C rev-vdW-DF2 favours solid C after Co(Me-amd)2, by 1.06 eV an atom; and C after AlI3, by 1.06 eV an atom. The model keeps such atoms on top, for another dose to remove, so a real film may be less pure, or that solid.", "self-limited growth, without the window's other conditions": {"rev-vdW-DF2": "125 to 150 and 250 to 400 °C", "r²SCAN+rVV10": "175 to 400 °C", "optB88-vdW": "100 to 125 and 175 to 400 °C", "RPBE": "none"}}}